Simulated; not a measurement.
{"formula": "RuIrO4", "space_group": "I4_1md", "property": "altermagnetism and spin splitting", "method": {"name": "r²SCAN", "program": "The DFT code and BoltzTraP2 26.3.1", "known_error": "Its classing of a given order agreed with a second analysis for all 137 antiferromagnets in our tests, and r²SCAN overstated the largest splitting by 40% in the one metal that we set against photoemission (Yang et al., arXiv:2405.12575)."}, "notes": ["These values belong to the calculated collinear order, which may well not be the real one, and another order would have others.", "A mean splitting is over a k-mesh with points where symmetry allows no splitting, which in our tests made it typically 5% too low, and can hide most of a small one.", "The search can miss an order that alternates from cell to cell, which would be no altermagnet. In our tests on 166 altermagnets that such a search had put below all other sorts of order, a missed one cut that lead by over 25% in a quarter of them, and lay below the altermagnet in two.", "The remaining notes are on the crystal's structure and ground state.", "Without a U, r²SCAN can turn an insulating oxide or halide with moments into a metal.", "The magnetic orders were compared without spin–orbit coupling, which is strong on Ru, and can change which is lowest.", "r²SCAN can give a metal moments that are too large, or that the real one lacks, and can choose the wrong order."], "structure": {"cell": {"a": 6.344, "c": 6.286}, "sites": [["Ru", "4a", 0, 0, 0], ["Ir", "4a", 0, 0, 0.4986], ["O", "8b", 0, 0.1926, 0.7502], ["O", "8b", 0, 0.1926, 0.2484]], "relaxed_in": "r²SCAN", "starting_structure": "a calculated one from the Open Quantum Materials Database"}, "values": {"is_altermagnet": true, "largest_spin_moment_within_a_sphere_μB": 0.68, "wave_type": "d", "mean_splitting_in_the_top_1_eV_of_filled_states_eV": 0.102, "mean_splitting_in_the_bottom_1_eV_of_empty_states_eV": 0.11, "largest_splitting_in_those_filled_states_eV": 0.657, "largest_spin_polarisation_of_a_current_percent": 72, "is_clearly_below_other_sorts_of_order": null, "best_other_order_less_best_altermagnet_meV_per_magnetic_atom": 25}, "ground_state": {"method": "r²SCAN", "program": "dft", "energy_above_hull_meV_per_atom": 0, "magnetic_order": "antiferromagnetic"}, "notes_on_the_results": {"notes": ["In the calculated order, spins are opposed in all of the Ru–Ru pairs at 3.54 Å. The real crystal's pattern can be another.", "It is an altermagnet, of d-wave type. No translation or inversion takes one spin's atoms to the other's, but a fourfold screw rotation does. So the two spins' bands are split, with a sign that changes across two surfaces through Γ. Of the orders that were searched, the best that isn't an altermagnet lies 25 meV per Ru higher. That compares the best order of each sort on the structure and k-points of the search's rougher runs, and so leaves out what each gains by relaxing.", "The splittings leave out spin–orbit coupling, and are between each band and the same band of the other spin at its k-point. The largest splitting found in the top 1 eV of the filled states is 0.66 eV, between −0.80 and −0.15 eV from the Fermi level, at a point near k = (0.74, 0, 0). Bands are paired in order of energy, which understates a splitting where they cross. By BoltzTraP2, at 300 K and with one relaxation time for both spins, a current is polarised by up to 72%, one way along [0 1 0] and the other way along [1 0 0]. Here k is in the reciprocal axes of the conventional cell.", "The remaining notes are on the crystal's structure and ground state.", "Spin–orbit coupling takes the ground state's density of states at the Fermi level from 0.23 to 0.28 per eV per atom."]}, "run_times": {"this_property": ["BoltzTraP2, band interpolation and Boltzmann transport for one spin (12 atoms, 5 bands, 1,000 irreducible k-points): 9 s on 16 vCPUs (AMD EPYC)."]}}